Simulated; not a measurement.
{"material": "amorphous SiO₂/largely crystalline HfO₂ with an oxide layer of 75% Ti and 25% C", "family": "dipole layers between amorphous silica and largely crystalline hafnia", "design": {"dopant": "Ti", "codopant": "C", "share": 25}, "added_cations_1e14_per_cm2": {"C": 1.81, "Ti": 5.44}, "method": "Learned potentials made this structure. NEP89 quenched the two films, and PET-MAD relaxed them, and then, with every mass set to 25 u, melted the middle of the stack at 5000 K, held it at 3200 K for 4.5 ps, cooled it to 1400 K in 9 ps and then to 100 K, and relaxed it. r²SCAN at 500 eV (PAW, Γ point, dipole correction) then relaxed it for up to 12 steps, towards 0.12 eV/Å. Atoms tagged 0 stayed where the potentials put them, and those tagged 2 moved as one body. The undoped stacks' and crystalline oxides' values were calculated beforehand in the DFT code, with the same PAW files. A threshold shift is the vacuum step of a blank, which is the same stack with a layer of HfO₂, less this stack's. In trials with C alone, no chain of bonds joined the silica to the hafnia in 12 of 16 cells. The shift of such a cell is that of two separate faces with the oxide between them, and not of a bonded gate stack. About half of the carbon was free CO₂.", "check_against_measurements": "This method missed its check: for six elements, differences between mean shifts were 0.32 V off, where 0.25 was allowed and predicting no change gives 0.44. That supports a large change's direction, and not its size. The other quantities are unchecked. No measured shift was compared for C. Measured with Ti alone, in other stacks: about +0.25 V for 1 nm of its oxide (Maeng et al., Applied Physics Letters 96, 082905, 2010).", "limits": "There is no silicon channel, gate metal or fixed charge, and the layer was put at the interface by hand. The potentials have no explicit long-range electrostatics. PET-MAD's energies favour large dipoles more than r²SCAN's do, so it probably exaggerates differences between layers. The slab's free faces can set its gap. The melt's height is fixed by an assumed volume for each oxide, which the added thickness mostly repeats.", "note": "This is one small glass. Its step scatters from glass to glass by 0.6 to 1.2 V, depending on the layer, so only the mean of many is a prediction. A state's shares are as the DFT code divides it among the atoms, and another division would give other shares.", "zero_of_the_shifts": "The blank only adds HfO₂ to HfO₂, which should shift nothing, yet its vacuum step lies 0.26 ± 0.05 V from that of the stack with no layer, for an unknown cause. So the zero of these shifts is unsure by about that much, and those from the blank were mostly more negative than the measured ones. This layer's mean shift is negative from the blank and positive from the stack with no layer, so the calculation doesn't show which way it moves a threshold.", "threshold_shift_of_all_cells_V": {"mean": -0.143, "standard_error": 0.059, "cells": 124, "mean_from_the_stack_with_no_layer": 0.131}, "r2SCAN": {"vacuum_step_hafnia_less_silica_eV": -2.255, "slab_gap_eV": 2.687, "highest_filled_state_shares": {"Si": 0.04, "O": 0.96, "Hf": 0.0, "Ti": 0.0, "C": 0.0}, "lowest_empty_state_shares": {"Si": 0.0, "O": 0.21, "Hf": 0.04, "Ti": 0.75, "C": 0.0}, "threshold_shift_V": 0.46, "largest_force_left_eV_per_angstrom": 0.108, "dopants": {"C": {"effective_coordination_number": 2.99, "oxygen_bond_angstrom": 1.286, "share_of_its_oxygens_on_Si": 0.0, "share_of_its_oxygens_on_Hf": 0.67}, "Ti": {"effective_coordination_number": 4.23, "oxygen_bond_angstrom": 1.864, "share_of_its_oxygens_on_Si": 0.35, "share_of_its_oxygens_on_Hf": 0.43}}, "Si_O_Si_bridges": 42, "oxygens_on_one_Si": 12, "O_O_bonds": 0}, "structure_from_the_learned_potentials": {"cell_angstrom": [10.5, 10.5, 29.0], "elements": "Si O O Si O O Si O O O O O O O O O O O Si Si O Si O O O O Si Si O O Si O O Si Si O Si O Si Si O O O O Si Si O O O O O O O Si Si O O O Si Si Si O O Si O O O Si O O O Si O O O O Hf O O O O Hf O O O O Hf O O O O O O Hf O Hf O O Hf O O O O Hf Hf Hf Hf Hf O Hf Hf Hf Hf O Hf Hf Hf O Hf O O O O Hf O Hf O O O O O O O O O O Hf O O Hf O Hf O O O O O O Ti O O O C O O Ti O Ti C O Ti O Ti O O O Ti O", "tags": "001001101000110110010000100110111011001001111000011011011100100101110101111211211112112222121222212212221121211121221122111221112212122211222112111111111111111111111111", "positions_angstrom": [[9.808, 4.388, 5.906], [6.827, 3.411, 7.699], [8.263, 7.507, 9.708], [0.954, 9.727, 6.353], [6.502, 7.398, 5.357], [3.068, 4.823, 10.594], [2.925, 4.464, 9.033], [2.878, 5.903, 8.261], [7.519, 6.934, 12.266], [0.759, 0.532, 5.367], [5.803, 4.938, 5.909], [9.678, 7.114, 7.361], [4.135, 4.603, 12.846], [4.143, 2.178, 11.507], [9.866, 4.404, 7.52], [3.545, 8.377, 9.375], [10.09, 0.064, 11.855], [4.779, 7.23, 7.194], [6.358, 0.833, 6.341], [8.72, 0.294, 11.02], [8.28, 4.0, 5.511], [10.03, 7.358, 5.798], [0.396, 3.266, 5.413], [7.738, 0.859, 7.24], [1.895, 6.113, 12.461], [0.888, 8.255, 5.672], [6.811, 3.658, 6.103], [8.283, 7.955, 11.278], [4.133, 9.992, 11.252], [4.859, 0.7, 7.057], [10.414, 4.247, 9.044], [4.005, 7.197, 11.666], [9.868, 7.903, 11.666], [3.263, 0.778, 7.491], [5.771, 4.28, 8.844], [0.082, 5.578, 9.993], [3.914, 7.117, 8.537], [10.159, 9.804, 7.375], [7.951, 3.236, 10.837], [6.037, 6.415, 6.552], [4.265, 3.652, 8.518], [7.972, 4.144, 12.17], [6.545, 3.681, 10.144], [1.478, 3.708, 8.883], [3.345, 5.681, 11.92], [0.844, 1.93, 6.218], [7.196, 6.24, 7.711], [6.655, 10.052, 5.36], [10.175, 5.834, 5.231], [1.806, 8.771, 11.288], [9.277, 3.386, 9.866], [2.39, 1.992, 6.781], [1.44, 9.777, 13.615], [3.414, 0.918, 10.777], [7.415, 8.677, 5.754], [7.783, 9.503, 11.34], [8.152, 6.978, 15.041], [3.298, 0.942, 9.143], [9.21, 0.554, 7.887], [8.287, 7.394, 8.129], [1.116, 10.1, 12.06], [6.299, 2.237, 5.496], [8.869, 8.301, 5.11], [3.404, 8.563, 11.003], [10.222, 1.77, 7.417], [5.947, 2.809, 13.378], [7.947, 1.676, 11.33], [4.422, 2.979, 12.916], [7.6, 8.695, 7.396], [9.09, 0.329, 9.452], [2.43, 9.941, 7.021], [2.733, 3.757, 18.032], [6.465, 2.585, 19.308], [8.516, 1.279, 14.496], [2.682, 7.013, 14.958], [6.202, 9.014, 23.879], [6.094, 4.232, 18.084], [6.446, 7.802, 19.648], [2.703, 9.016, 23.881], [5.639, 3.062, 16.416], [9.9, 5.569, 12.958], [9.861, 9.349, 18.506], [6.224, 5.288, 20.188], [4.448, 6.611, 21.876], [8.201, 1.7, 16.614], [3.067, 0.083, 16.176], [4.446, 2.613, 23.453], [9.7, 6.575, 23.838], [0.95, 9.335, 22.068], [2.7, 3.762, 23.89], [1.758, 8.468, 16.722], [6.197, 1.32, 23.824], [4.16, 3.477, 18.852], [2.7, 10.45, 22.347], [0.942, 1.365, 21.868], [6.202, 10.451, 22.351], [4.446, 1.36, 21.867], [2.694, 5.911, 20.12], [9.701, 10.455, 22.354], [9.702, 9.018, 23.885], [9.717, 5.399, 20.302], [4.451, 9.333, 22.062], [7.95, 1.364, 21.871], [4.452, 7.867, 23.457], [2.604, 9.812, 18.181], [8.005, 1.33, 19.753], [0.947, 2.613, 23.458], [0.714, 1.664, 19.731], [6.195, 3.762, 23.88], [0.79, 6.672, 19.744], [8.02, 6.412, 19.75], [7.074, 2.74, 14.967], [7.953, 7.867, 23.458], [0.118, 5.886, 15.497], [6.198, 5.202, 22.357], [2.699, 5.202, 22.363], [4.575, 6.66, 19.648], [5.213, 5.847, 9.202], [0.951, 7.869, 23.463], [9.698, 1.322, 23.828], [5.014, 5.831, 17.941], [2.737, 0.573, 20.022], [7.934, 10.199, 18.53], [9.7, 5.205, 22.364], [7.953, 6.613, 21.876], [2.664, 8.994, 14.922], [7.9, 5.364, 17.906], [6.083, 0.215, 20.264], [7.951, 4.087, 22.07], [7.954, 9.336, 22.065], [1.272, 8.579, 19.233], [2.7, 6.574, 23.834], [9.408, 7.879, 19.785], [2.696, 1.32, 23.818], [0.949, 4.088, 22.076], [6.203, 6.571, 23.828], [5.993, 9.4, 18.549], [4.065, 8.475, 18.832], [4.445, 4.084, 22.065], [7.948, 2.616, 23.458], [9.697, 3.764, 23.89], [4.598, 1.628, 19.756], [1.634, 3.297, 19.104], [0.946, 6.616, 21.88], [5.639, 0.682, 15.171], [2.523, 5.168, 17.292], [9.063, 10.204, 15.996], [9.759, 0.097, 20.256], [0.313, 6.353, 11.64], [7.945, 4.474, 14.961], [1.934, 0.861, 11.436], [8.98, 7.986, 17.132], [8.627, 0.888, 15.717], [6.351, 8.682, 16.734], [0.786, 0.389, 18.147], [8.183, 5.52, 13.331], [6.791, 9.512, 14.283], [9.188, 6.174, 16.57], [5.662, 10.038, 14.561], [3.571, 2.296, 14.169], [1.627, 6.474, 16.348], [0.193, 6.299, 17.863], [3.96, 1.718, 15.839], [2.822, 2.646, 16.843], [4.582, 9.434, 14.247], [4.582, 0.463, 18.144], [7.799, 8.615, 15.71], [9.473, 2.546, 19.465]]}, "structure_after_r2SCAN": {"cell_angstrom": [10.5, 10.5, 29.0], "elements": "Si O O Si O O Si O O O O O O O O O O O Si Si O Si O O O O Si Si O O Si O O Si Si O Si O Si Si O O O O Si Si O O O O O O O Si Si O O O Si Si Si O O Si O O O Si O O O Si O O O O Hf O O O O Hf O O O O Hf O O O O O O Hf O Hf O O Hf O O O O Hf Hf Hf Hf Hf O Hf Hf Hf Hf O Hf Hf Hf O Hf O O O O Hf O Hf O O O O O O O O O O Hf O O Hf O Hf O O O O O O Ti O O O C O O Ti O Ti C O Ti O Ti O O O Ti O", "tags": "001001101000110110010000100110111011001001111000011011011100100101110101111211211112112222121222212212221121211121221122111221112212122211222112111111111111111111111111", "positions_angstrom": [[9.808, 4.388, 5.906], [6.827, 3.411, 7.699], [8.267, 7.53, 9.701], [0.954, 9.727, 6.353], [6.502, 7.398, 5.357], [3.041, 4.866, 10.589], [2.925, 4.472, 9.034], [2.878, 5.903, 8.261], [7.471, 6.986, 12.201], [0.759, 0.532, 5.367], [5.803, 4.938, 5.909], [9.678, 7.114, 7.361], [4.125, 4.694, 12.817], [4.126, 2.252, 11.464], [9.866, 4.404, 7.52], [3.541, 8.402, 9.336], [10.06, 0.138, 11.845], [4.779, 7.23, 7.194], [6.358, 0.833, 6.341], [8.694, 0.343, 11.004], [8.28, 4.0, 5.511], [10.03, 7.358, 5.798], [0.396, 3.266, 5.413], [7.738, 0.859, 7.24], [1.864, 6.183, 12.435], [0.888, 8.255, 5.672], [6.811, 3.658, 6.103], [8.269, 8.015, 11.249], [4.101, 10.05, 11.237], [4.859, 0.7, 7.057], [10.425, 4.284, 9.039], [3.965, 7.27, 11.633], [9.844, 7.975, 11.662], [3.263, 0.778, 7.491], [5.768, 4.295, 8.835], [0.091, 5.66, 9.922], [3.914, 7.117, 8.537], [10.159, 9.804, 7.375], [7.954, 3.284, 10.835], [6.037, 6.415, 6.552], [4.265, 3.652, 8.518], [7.958, 4.153, 12.204], [6.564, 3.755, 10.142], [1.476, 3.715, 8.9], [3.314, 5.754, 11.896], [0.844, 1.93, 6.218], [7.196, 6.24, 7.711], [6.655, 10.052, 5.36], [10.175, 5.834, 5.231], [1.768, 8.859, 11.192], [9.299, 3.454, 9.904], [2.39, 1.992, 6.781], [1.432, 9.846, 13.53], [3.401, 0.979, 10.754], [7.415, 8.677, 5.754], [7.754, 9.553, 11.313], [8.091, 7.168, 14.889], [3.294, 0.967, 9.13], [9.21, 0.554, 7.887], [8.287, 7.394, 8.129], [1.089, 10.178, 11.987], [6.299, 2.237, 5.496], [8.869, 8.301, 5.11], [3.371, 8.629, 10.948], [10.222, 1.77, 7.417], [5.934, 2.907, 13.303], [7.918, 1.721, 11.298], [4.405, 3.072, 12.861], [7.6, 8.695, 7.396], [9.09, 0.345, 9.449], [2.43, 9.941, 7.021], [2.63, 3.978, 17.864], [6.341, 2.885, 19.152], [8.556, 1.485, 14.46], [2.734, 7.162, 14.817], [6.059, 9.333, 23.677], [5.978, 4.532, 17.918], [6.3, 8.102, 19.462], [2.56, 9.336, 23.679], [5.592, 3.274, 16.298], [9.873, 5.602, 12.852], [9.711, 9.662, 18.272], [6.08, 5.59, 19.992], [4.305, 6.93, 21.674], [8.188, 1.936, 16.565], [3.001, 0.251, 16.033], [4.304, 2.933, 23.251], [9.557, 6.894, 23.636], [0.807, 9.655, 21.866], [2.557, 4.081, 23.688], [1.722, 8.632, 16.532], [6.055, 1.64, 23.622], [4.049, 3.772, 18.704], [2.558, 10.77, 22.145], [0.799, 1.685, 21.666], [6.059, 10.771, 22.149], [4.303, 1.68, 21.665], [2.553, 6.211, 19.917], [9.558, 10.775, 22.152], [9.559, 9.338, 23.683], [9.564, 5.704, 20.112], [4.308, 9.653, 21.86], [7.808, 1.684, 21.669], [4.309, 8.187, 23.255], [2.464, 10.068, 17.989], [7.876, 1.631, 19.547], [0.805, 2.933, 23.256], [0.585, 1.933, 19.523], [6.052, 4.081, 23.678], [0.639, 6.951, 19.532], [7.879, 6.72, 19.552], [7.055, 2.928, 14.89], [7.81, 8.187, 23.256], [0.063, 6.158, 15.278], [6.055, 5.521, 22.155], [2.556, 5.522, 22.161], [4.438, 6.954, 19.441], [5.202, 5.864, 9.199], [0.808, 8.189, 23.261], [9.555, 1.642, 23.626], [4.88, 6.121, 17.744], [2.617, 0.839, 19.823], [7.785, 10.47, 18.361], [9.557, 5.524, 22.162], [7.81, 6.933, 21.674], [2.712, 9.136, 14.79], [7.77, 5.635, 17.75], [5.942, 0.502, 20.066], [7.808, 4.407, 21.868], [7.811, 9.656, 21.863], [1.11, 8.854, 18.999], [2.558, 6.894, 23.632], [9.27, 8.17, 19.549], [2.553, 1.639, 23.616], [0.806, 4.408, 21.874], [6.06, 6.891, 23.626], [5.869, 9.681, 18.34], [3.943, 8.771, 18.63], [4.303, 4.404, 21.863], [7.805, 2.935, 23.256], [9.555, 4.084, 23.688], [4.474, 1.911, 19.558], [1.516, 3.569, 18.939], [0.803, 6.936, 21.678], [5.66, 0.866, 15.132], [2.436, 5.358, 17.085], [9.055, 10.423, 15.993], [9.624, 0.39, 20.054], [0.302, 6.426, 11.574], [7.941, 4.661, 14.951], [1.911, 0.945, 11.39], [8.949, 8.173, 16.951], [8.635, 1.115, 15.683], [6.312, 8.869, 16.578], [0.665, 0.669, 17.937], [8.164, 5.609, 13.256], [6.828, 9.764, 14.146], [9.134, 6.351, 16.39], [5.692, 10.251, 14.471], [3.557, 2.403, 14.111], [1.581, 6.678, 16.14], [0.103, 6.447, 17.676], [3.944, 1.871, 15.795], [2.744, 2.808, 16.739], [4.622, 9.633, 14.158], [4.499, 0.783, 17.917], [7.77, 8.806, 15.563], [9.355, 2.834, 19.28]]}, "run_times": ["melt and quench of 2 cells with the learned potential PET-MAD, 64 runs (168 atoms): 2,254 to 6,858 s each on 4 vCPUs (AMD EPYC, Intel Xeon).", "r²SCAN relaxation, 124 runs (168 atoms): 97 to 1,110 s each on 16 vCPUs (AMD EPYC, Intel Xeon).", "HSE06 single point, 4 runs (168 atoms): 434 to 783 s each on 16 vCPUs (AMD EPYC, Intel Xeon)."]}